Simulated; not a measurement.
{"formula": "C10H22MgN4O16P4", "space_group": "P-1", "property": "band gap", "method": {"name": "HSE06, without phonons or spin–orbit coupling, but for the values that name the coupling", "program": "dft", "known_error": "In our tests on crystals of molecules or rare-gas atoms, HSE06's gap was 2 to 4.6 eV narrower than our G₀W₀'s and 3.8 narrower than one measured band gap, though 0.3 above one edge of absorption."}, "notes": ["Coordinates of k are in the reciprocal axes of the conventional cell."], "values": {"band_gap_eV": 5.77, "gap_type": "indirect", "valence_top_at": "zone-boundary point k = (0.5, 0.5, −0.5)", "conduction_bottom_at": "zone-boundary point k = (0, 0.5, 0)", "least_direct_gap_eV": 5.82, "least_direct_gap_at": "zone-boundary point k = (0.5, −0.5, 0)", "band_gap_with_spin_orbit_eV": 5.77}, "structure": {"cell": {"a": 7.219, "b": 8.465, "c": 9.522, "alpha": 105.22, "beta": 109.98, "gamma": 97.5}, "sites": [["N", "2i", 0.1514, 0.9174, 0.4109], ["N", "2i", 0.2481, 0.846, 0.6209], ["H", "2i", 0.0078, 0.6259, 0.5426], ["H", "2i", 0.0197, 0.6834, 0.9872], ["H", "2i", 0.1117, 0.2889, 0.7318], ["H", "2i", 0.149, 0.9871, 0.3352], ["H", "2i", 0.2499, 0.7643, 0.0329], ["H", "2i", 0.2666, 0.8187, 0.8326], ["H", "2i", 0.3254, 0.5433, 0.3882], ["H", "2i", 0.3509, 0.5346, 0.0329], ["H", "2i", 0.3908, 0.453, 0.6429], ["H", "2i", 0.4163, 0.072, 0.6144], ["H", "2i", 0.4759, 0.9622, 0.8432], ["Mg", "1a", 0, 0, 0], ["C", "2i", 0.014, 0.7718, 0.3802], ["C", "2i", 0.0738, 0.7273, 0.5131], ["C", "2i", 0.2918, 0.961, 0.557], ["C", "2i", 0.3704, 0.8393, 0.7752], ["C", "2i", 0.4852, 0.6987, 0.7705], ["P", "2i", 0.3403, 0.2833, 0.332], ["P", "2i", 0.3738, 0.2734, 0.0174], ["O", "2i", 0.1173, 0.7894, 0.0202], ["O", "2i", 0.181, 0.1196, 0.2378], ["O", "2i", 0.217, 0.1088, 0.9422], ["O", "2i", 0.23, 0.4314, 0.3197], ["O", "2i", 0.2623, 0.4214, 0.0149], ["O", "2i", 0.3389, 0.5404, 0.6975], ["O", "2i", 0.463, 0.3045, 0.5029], ["O", "2i", 0.4719, 0.7091, 0.0562]], "relaxed_in": "r²SCAN+rVV10", "starting_structure": "a measured one from the Crystallography Open Database"}, "ground_state": {"method": "r²SCAN+rVV10", "program": "dft", "energy_above_hull_meV_per_atom": 192, "band_gap_eV": 4.67, "magnetic_order": "none"}, "notes_on_the_results": {"notes": ["Spin–orbit coupling doesn't change the gap in r²SCAN on this structure, and so is taken not to change HSE06's."]}, "run_times": {"this_property": ["HSE06 single point with band energies (57 atoms, 12 k-points, bands at 7 k-points): 67 s on 16 vCPUs (Intel Xeon).", "r²SCAN single point, 2 runs (57 atoms): 13 s (36 k-points) and 59 s (80 k-points) on 16 vCPUs (Intel Xeon).", "r²SCAN single point with band energies, 2 runs (57 atoms, 36 k-points): 20 s (bands at 29 k-points) and 42 s (bands at 85 k-points) on 16 vCPUs (Intel Xeon).", "r²SCAN+SOC single point with band energies (57 atoms, 36 k-points, with a search for the band edges over many further k-points): 50 s on 16 vCPUs (Intel Xeon).", "Together these used 67 vCPU-minutes.", "Of these, the runs added for a study of the band edges with spin–orbit coupling (methods run: r²SCAN, r²SCAN+SOC) used 49 vCPU-minutes.", "A calculation may also rest on runs that weren't added for it."]}}